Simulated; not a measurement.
{"formula": "SiO2", "space_group": "P6_322", "property": "Seebeck coefficient against doping and temperature", "of": {"carriers": "holes"}, "method": {"name": "Boltzmann equation at a constant relaxation time, on r²SCAN's bands with spin–orbit coupling", "program": "The DFT code and BoltzTraP2 26.3.1", "known_error": "In our only tests with gaps over 1 eV in r²SCAN, on three oxides and TiCoSb, whose gaps reach 2.2 eV, it fell short of all 14 measured coefficients, typically by a third. Our checks add no k-points between the lines that a note describes, so a value can occasionally be off by several times what they show, above all where many bands cross near an edge, as in a supercell."}, "notes": ["Each mass is that of one parabolic band with as many holes and the same conductivity or Seebeck coefficient.", "The values without an axis are for grains of all orientations side by side.", "While one sign of carrier conducts, the coefficient depends on how the relaxation time changes with energy, and not on its length. The second set of values has scattering in proportion to the density of states, which in doped crystals missed measurements by more, nearly always falling short, and sometimes had the wrong sign.", "Doping only moves the Fermi level in the static crystal's bands, which is crude at 10²¹ per cm³. Phonon drag and polarons are left out, and whether the crystal can be so doped or so heated isn't calculated.", "The remaining notes are on the crystal's structure and ground state.", "The gap in r²SCAN is typically 20 to 30% too narrow, by our tests."], "caution": "Some of these results are doubtful; see the notes after them.", "structure": {"cell": {"a": 5.035, "c": 8.565}, "sites": [["Si", "4f", "1/3", "2/3", 0.063], ["O", "2c", "1/3", "2/3", 0.25], ["O", "6g", 0.4129, 0, 0]], "relaxed_in": "r²SCAN", "starting_structure": "a calculated one from the Materials Project"}, "values": {"net_doping_per_cm3": [1e+18, 1e+19, 1e+20, 1e+21], "seebeck_coefficient_microvolt_per_K": {"300 K": [705, 507, 316, 158], "600 K": [807, 609, 411, 219], "900 K": [841, 643, 444, 247]}, "seebeck_coefficient_with_scattering_by_density_of_states_microvolt_per_K": {"300 K": [591, 394, 206, 86], "600 K": [748, 550, 356, 191], "900 K": [818, 620, 423, 236]}, "seebeck_coefficient_by_axis_microvolt_per_K": {"a": {"300 K": [682, 485, 293, 128], "600 K": [773, 574, 377, 185], "900 K": [815, 617, 419, 224]}, "c": {"300 K": [717, 520, 329, 172], "600 K": [820, 622, 424, 231], "900 K": [849, 651, 452, 253]}}, "conductivity_over_relaxation_time_1e18_per_ohm_m_s": {"300 K": [0.011, 0.11, 1.0, 8.5], "600 K": [0.0083, 0.083, 0.82, 7.8], "900 K": [0.0076, 0.076, 0.75, 7.3]}, "conductivity_over_relaxation_time_by_axis_1e18_per_ohm_m_s": {"a": {"300 K": [0.0056, 0.056, 0.54, 4.1], "600 K": [0.0034, 0.034, 0.34, 3.0], "900 K": [0.0027, 0.027, 0.27, 2.5]}, "c": {"300 K": [0.02, 0.2, 2.0, 18], "600 K": [0.018, 0.18, 1.8, 18], "900 K": [0.017, 0.17, 1.7, 17]}}, "fermi_level_below_the_valence_band_top_eV": {"300 K": [-0.14, -0.08, -0.01, 0.06], "600 K": [-0.35, -0.23, -0.11, 0.02], "900 K": [-0.58, -0.4, -0.22, -0.03]}, "conductivity_mass_in_electron_masses": {"300 K": [2.7, 2.7, 2.8, 3.3], "600 K": [3.4, 3.4, 3.4, 3.6], "900 K": [3.7, 3.7, 3.7, 3.8]}, "seebeck_mass_in_electron_masses": {"300 K": [5.1, 5.2, 5.4, 6.6], "600 K": [5.7, 5.7, 5.7, 5.7], "900 K": [4.9, 4.9, 4.9, 4.7]}, "highest_power_factor_over_relaxation_time_1e10_W_per_m_K2_s": {"300 K": 21, "600 K": 38, "900 K": 45}, "doping_at_that_power_factor_per_cm3": {"300 K": 1e+21, "600 K": 1e+21, "900 K": 1e+21}, "seebeck_coefficient_at_that_power_factor_microvolt_per_K": {"300 K": 158, "600 K": 219, "900 K": 247}, "gap_of_these_bands_eV": 6.17}, "ground_state": {"method": "r²SCAN", "program": "dft", "energy_above_hull_meV_per_atom": 13, "magnetic_order": "none"}, "notes_on_the_results": {"notes": ["The bands have a gap of 6.17 eV, against a gap of 6.17 eV without spin–orbit coupling.", "Within 0.3 eV of their top, the valence bands have maxima at a point near k = (0, 0, 0.21) (2 valleys), at M (3 valleys, 0.06 eV lower), at Γ (one valley, in one spin–orbit branch, 0.08 eV lower) and at A (one valley, 0.24 eV lower). Here k is in the reciprocal axes of the conventional cell. Valleys with a barrier of under 15 meV between them count as one. Where the coupling parts the spins, a valley that is named for a point may lie beside it. Where two bands cross, the interpolation can make the crossing look like a valley.", "The sums count the calculated bands' states within 1.2 eV of the band edges, with BoltzTraP2's limit on the Fermi function's argument (fd._FD_XMAX) set to 60. For the second set, our script finds the mean squared velocity at each energy in bins of 0.005 meV, on up to eight randomly shifted k-meshes.", "BoltzTraP2 interpolated the bands from 220 k-points that symmetry leaves distinct, and misses further points near the edges by about 2 meV. The crystal's lattice planes lie up to 8.6 Å apart, so each k-point near a band edge was put on a line of 20 across the zone, at right angles to those planes. As a check, the sums were repeated with lines of half as many, and with a Fourier series that is smoother from one line to the next, each time with other random shifts. That changes the given tables of Seebeck coefficients and conductivities by 2% or less, with a coefficient's size taken as at least 86 μV/K and at most 500.", "The highest power factor is sought among the dopings of 10¹⁷ to 10²¹ per cm³ that give the coefficient the carriers' own sign, and leave the Fermi level within 0.5 eV of the gap. At 300, 600 and 900 K it is still rising at one of those limits.", "The remaining notes are on the crystal's structure and ground state.", "The crystal lies 13 meV per atom above another structure of this formula, a measured one (COD 9005017) in space group P3_221."]}, "run_times": {"this_property": ["r²SCAN+SOC single point with band energies, 3 runs (12 atoms, 75 k-points): from 6 s (bands at 10 k-points) to 17 s (bands at 53 k-points) on 16 vCPUs (AMD EPYC), summing to 33 s.", "r²SCAN+SOC single point with band energies (12 atoms, 75 k-points, bands at 161 k-points): 3.9 min on 4 vCPUs (Intel Xeon).", "BoltzTraP2, band interpolation and Boltzmann transport, 3 runs (12 atoms, 16 bands): from 48 s (220 irreducible k-points) to 53 s (150 irreducible k-points) on 4 vCPUs (AMD EPYC), summing to 2.5 min.", "BoltzTraP2, band interpolation and search for valleys (12 atoms, 16 bands, 65 irreducible k-points): 2 s on 4 vCPUs (AMD EPYC).", "Together these used 35 vCPU-minutes."]}}